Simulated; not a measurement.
{"material": "amorphous C₈₅H₁₅ at 3.318 g/cm³", "family": "covalent amorphous films", "design": {"base": "C", "second": "H", "second_percent": 15, "third": null, "third_percent": 0, "fourth": null, "fourth_percent": 0, "packing": 105}, "nominal_atomic_percent": {"C": 85.0, "H": 15.0}, "method": "One cell of this glass, which learned potentials quenched from the melt and DFT then relaxed. One cell's values scatter about the glass's. Springs hindered gas molecules from forming while it was hot, and where there is Si they also hinder any O from bonding to C or H. The density is an input. So fast a quench leaves far more dangling bonds than a real film has, and the composition may really crystallise or unmix. VASP then calculated the cells in r²SCAN+rVV10 at one k-point, without spin. A cell counts as relaxed if no force is over 0.15 eV/Å. A learned potential proposes how the ions follow a strain or a field, and directions in which it slides are pinned. That can leave one cell's modulus a fifth too high. The moduli are Voigt's averages, an upper bound. Neighbours are counted within 0.4 Å of the sum of their covalent radii but not across four-membered rings, and their means are over the atoms other than hydrogen. The mean bond length averages each kind of bond's median, and leaves out bonds to hydrogen. The formation energy is from the elements' crystals and molecules, whose runs had their own cutoff and k-meshes, with no correction. The electrons' responses are plain r²SCAN's. The spectrum is of independent electrons on a finer mesh, with the empty bands raised by HSE06's shift. The index is at 633 nm, from ε∞ in a finite field, with that spectrum's dispersion. A defect's absorption can pull a cell's index below √ε∞.", "check_against_measurements": {"summary": "Against measurements on deposited films, at their measured densities, this method's mean error, and its root-mean-square error in a change, were: Young's modulus 15% high and 31% (9 cases, and 4 with no value); index 31% high and 76% (10 cases, and 7 with no value); dielectric constant κ 4% low and 23% (13 cases, and 1 with no value). Over amorphous materials of all sorts, they were 1% high and 2% for 50 bond lengths, and 1% high and 13% for 53 coordination numbers. The index did no better than predicting no change. No formation energy or thermal conductivity was compared.", "properties": {"Young's modulus": {"bar": "missed, with an error in a change of 31%, against a bar of 22% and 143% for predicting no change", "least_change_taken_as_resolved": "37%"}, "dielectric constant κ": {"bar": "missed, with an error in a change of 23%, against a bar of 15% and 40% for predicting no change", "least_change_taken_as_resolved": "27%"}, "mean bond length": {"bar": "missed, with an error in a change of 2.7% among films, against a bar of 2% and 22% for predicting no change", "least_change_taken_as_resolved": "4%"}, "mean coordination number": {"bar": "missed, with an error in a change of 13% (15% among films), against a bar of 10% and 69% for predicting no change", "least_change_taken_as_resolved": "17%"}}, "failed": {"refractive index": "an error in a change of 76%, against a bar of 3.5% and 18% for predicting no change"}}, "atoms_in_the_cell": {"C": 93, "H": 16}, "density_g_per_cm3": 3.318, "youngs_modulus_gpa": 838.595, "mean_coordination": 3.903, "mean_bond_length_angstrom": 1.5, "formation_energy_ev_per_atom": 0.6, "pressure_gpa": 43.821, "bulk_modulus_gpa": 468.389, "shear_modulus_gpa": 348.948, "hse06_gap_between_levels_at_gamma_ev": 0.67, "failures": ["It gave no response to a field. Its gap in r²SCAN is under 0.25 eV, which is too narrow for a finite field."], "structure_from_the_learned_potential": {"cubic_cell_side_angstrom": 8.277, "positions_angstrom": {"C": [[2.708, 6.79, 7.521], [0.053, 6.342, 7.944], [8.158, 7.761, 5.308], [0.797, 8.094, 0.667], [6.528, 0.126, 8.268], [0.706, 1.659, 2.769], [2.97, 3.306, 0.81], [1.491, 6.211, 5.154], [6.3, 3.55, 6.415], [1.142, 6.085, 2.704], [5.636, 3.792, 0.349], [7.348, 5.653, 1.951], [2.534, 4.514, 6.524], [3.076, 5.732, 1.615], [6.122, 2.878, 2.68], [0.039, 0.434, 3.113], [2.532, 1.173, 5.749], [1.717, 5.946, 1.327], [3.177, 0.818, 2.995], [6.254, 1.549, 8.084], [5.275, 2.243, 0.626], [0.847, 2.641, 5.069], [3.605, 1.086, 4.688], [0.256, 4.179, 6.671], [5.925, 0.497, 2.613], [4.162, 2.817, 6.991], [7.772, 4.438, 2.865], [4.745, 5.849, 5.566], [1.857, 4.838, 5.167], [0.838, 8.077, 4.129], [8.206, 2.179, 1.614], [5.328, 7.759, 7.429], [3.091, 0.915, 0.052], [7.09, 3.971, 0.433], [6.963, 0.482, 3.683], [3.867, 3.652, 4.718], [1.67, 6.863, 3.832], [1.531, 3.68, 7.154], [4.662, 5.382, 6.972], [3.735, 7.821, 8.234], [0.471, 4.043, 5.215], [2.814, 2.77, 2.171], [0.867, 2.167, 0.465], [3.101, 6.813, 3.707], [7.902, 5.211, 0.689], [4.527, 8.184, 4.836], [1.95, 3.568, 3.134], [5.312, 1.829, 2.075], [1.436, 6.803, 0.175], [6.289, 3.953, 4.95], [0.43, 0.072, 6.564], [3.244, 3.362, 6.014], [6.856, 8.251, 4.949], [1.147, 2.544, 3.736], [5.616, 0.079, 5.844], [2.015, 2.511, 6.021], [7.608, 4.584, 4.415], [1.577, 3.455, 0.305], [8.026, 7.943, 7.806], [2.465, 7.08, 6.026], [7.45, 3.512, 7.313], [5.63, 6.512, 3.22], [2.066, 1.383, 2.183], [4.024, 2.046, 2.776], [3.903, 7.006, 1.296], [4.41, 2.368, 4.199], [0.939, 4.554, 2.571], [3.511, 4.691, 0.683], [5.151, 3.922, 7.193], [0.09, 6.303, 5.462], [1.771, 0.981, 0.793], [5.996, 2.693, 4.164], [5.484, 6.336, 7.758], [6.638, 7.953, 1.497], [3.278, 5.379, 7.498], [4.872, 4.76, 1.022], [4.815, 5.327, 3.367], [2.759, 4.387, 4.015], [0.988, 4.648, 1.077], [8.09, 5.636, 6.695], [1.837, 0.113, 6.192], [5.002, 7.857, 3.366], [5.169, 6.182, 0.924], [7.335, 3.292, 1.954], [8.15, 6.615, 2.557], [3.723, 7.755, 2.704], [3.717, 6.952, 5.116], [3.392, 5.486, 3.146], [4.971, 4.679, 4.671], [3.819, 2.268, 0.072], [8.132, 7.899, 1.877], [6.191, 6.54, 1.836], [6.865, 2.216, 6.977]], "H": [[2.791, 0.979, 7.317], [7.031, 5.48, 6.631], [7.45, 1.548, 6.372], [6.624, 1.956, 4.573], [0.397, 1.89, 7.827], [4.945, 4.73, 2.269], [5.706, 6.343, 5.504], [4.672, 2.006, 6.509], [7.719, 6.757, 3.526], [1.491, 0.579, 4.416], [5.51, 3.72, 2.608], [6.493, 6.072, 7.678], [6.423, 6.378, 3.932], [5.62, 1.127, 6.06], [7.477, 1.442, 1.314], [0.12, 1.926, 5.397]]}}, "structure_relaxed_by_dft": {"cubic_cell_side_angstrom": 8.277, "positions_angstrom": {"C": [[2.709, 6.791, 7.522], [0.05, 6.343, 7.937], [8.173, 7.768, 5.32], [0.793, 8.093, 0.678], [6.541, 0.124, 0.0], [0.687, 1.67, 2.762], [2.972, 3.311, 0.802], [1.491, 6.215, 5.15], [6.309, 3.533, 6.414], [1.152, 6.075, 2.698], [5.631, 3.8, 0.337], [7.353, 5.656, 1.948], [2.53, 4.517, 6.515], [3.078, 5.73, 1.608], [6.119, 2.875, 2.697], [0.037, 0.443, 3.123], [2.546, 1.17, 5.745], [1.719, 5.934, 1.319], [3.171, 0.823, 3.026], [6.255, 1.553, 8.1], [5.263, 2.242, 0.626], [0.848, 2.627, 5.069], [3.598, 1.083, 4.667], [0.262, 4.169, 6.668], [5.923, 0.508, 2.615], [4.155, 2.812, 6.983], [7.758, 4.442, 2.862], [4.759, 5.857, 5.561], [1.854, 4.841, 5.163], [0.851, 8.085, 4.137], [8.196, 2.188, 1.601], [5.338, 7.775, 7.427], [3.077, 0.921, 0.079], [7.085, 3.972, 0.431], [6.966, 0.495, 3.701], [3.867, 3.658, 4.711], [1.675, 6.858, 3.831], [1.537, 3.664, 7.142], [4.674, 5.382, 6.961], [3.716, 7.821, 8.245], [0.473, 4.042, 5.204], [2.811, 2.772, 2.166], [0.864, 2.171, 0.464], [3.107, 6.809, 3.704], [7.903, 5.216, 0.678], [4.527, 8.184, 4.835], [1.957, 3.58, 3.117], [5.308, 1.832, 2.08], [1.434, 6.801, 0.176], [6.291, 3.945, 4.951], [0.428, 0.117, 6.572], [3.247, 3.365, 6.007], [6.863, 8.255, 4.959], [1.138, 2.565, 3.724], [5.612, 0.08, 5.851], [2.022, 2.504, 6.01], [7.596, 4.568, 4.408], [1.579, 3.456, 0.298], [8.027, 7.934, 7.817], [2.474, 7.077, 6.024], [7.456, 3.492, 7.323], [5.646, 6.508, 3.222], [2.05, 1.402, 2.202], [4.017, 2.042, 2.776], [3.898, 7.02, 1.301], [4.405, 2.371, 4.193], [0.929, 4.552, 2.574], [3.507, 4.701, 0.659], [5.155, 3.919, 7.189], [0.082, 6.309, 5.459], [1.758, 0.987, 0.812], [5.976, 2.675, 4.187], [5.486, 6.352, 7.761], [6.636, 7.964, 1.507], [3.283, 5.379, 7.484], [4.873, 4.768, 1.018], [4.822, 5.327, 3.378], [2.76, 4.389, 4.012], [0.986, 4.646, 1.069], [8.086, 5.629, 6.69], [1.857, 0.111, 6.181], [5.006, 7.855, 3.373], [5.166, 6.198, 0.925], [7.321, 3.301, 1.943], [8.16, 6.621, 2.559], [3.726, 7.754, 2.709], [3.722, 6.95, 5.117], [3.396, 5.479, 3.133], [4.974, 4.675, 4.675], [3.811, 2.269, 0.065], [8.135, 7.903, 1.889], [6.192, 6.543, 1.837], [6.853, 2.204, 6.967]], "H": [[2.741, 0.986, 7.361], [7.031, 5.458, 6.617], [7.502, 1.516, 6.43], [6.6, 1.933, 4.608], [0.401, 1.89, 7.818], [4.932, 4.699, 2.184], [5.724, 6.347, 5.496], [4.652, 1.996, 6.496], [7.753, 6.743, 3.531], [1.516, 0.573, 4.406], [5.523, 3.741, 2.67], [6.501, 6.095, 7.709], [6.437, 6.377, 3.93], [5.635, 1.14, 6.029], [7.482, 1.432, 1.347], [0.121, 1.9, 5.371]]}}, "run_times": ["melt and quenches on learned NEPs in LAMMPS, and an anneal on PET-MAD-S 1.6, 6 runs (109 to 116 atoms): 6,655 to 15,010 s each on 4 vCPUs (AMD EPYC).", "r²SCAN+rVV10 relaxation in VASP, 6 runs (109 to 116 atoms): 469 to 1,051 s each on 16 vCPUs (AMD EPYC, Intel Xeon).", "r²SCAN response to a field in VASP, with no result, 2 runs: 48 s each on 16 vCPUs (AMD EPYC).", "r²SCAN+rVV10 elastic constants in VASP, 6 runs (109 to 116 atoms): 673 to 1,082 s each on 16 vCPUs (AMD EPYC).", "HSE06 levels in VASP, 4 runs (109 to 116 atoms): 59 to 105 s each on 16 vCPUs (AMD EPYC).", "r²SCAN optical spectrum in VASP, 4 runs (109 to 116 atoms): 212 to 325 s each on 16 vCPUs (AMD EPYC).", "r²SCAN response to a field in VASP, 2 runs (109 to 116 atoms): 594 to 765 s each on 16 vCPUs (AMD EPYC).", "r²SCAN+rVV10 force constants in VASP (116 atoms): 533 s on 16 vCPUs (AMD EPYC).", "r²SCAN+rVV10 force constants in VASP, with no result: 224 s on 16 vCPUs (Intel Xeon)."]}